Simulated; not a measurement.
{"formula": "Y8Ru", "space_group": "P-62m", "property": "electric field gradients and quadrupole couplings", "method": {"name": "r²SCAN", "program": "dft", "known_error": "In our tests on 74 crystals, none a known magnet or with a U, 83 quadrupole couplings lay typically 10% from the measured ones, but small ones can be far off, and in four salts with nearly degenerate d orbitals Fe's Mössbauer splittings were mostly 1.6 to 3 times too large."}, "notes": ["The gradients are for atoms at rest. Vzz is the tensor's principal value of largest size. A coupling is the size of eQVzz/h, for the isotope's tabulated quadrupole moment Q (Stone, IAEA, INDC(NDS)-0833, 2021). A site's number counts its element's sites in the structure's order."], "caution": "Some of these results are doubtful; see the notes after them.", "values": {"sites": {"Y1": {"Vzz_1e21_V_per_m2": -2.25, "asymmetry": 0.77}, "Y2": {"Vzz_1e21_V_per_m2": -3.23, "asymmetry": 0.86}, "Y3": {"Vzz_1e21_V_per_m2": 3.96, "asymmetry": 0.37}, "Ru": {"Vzz_1e21_V_per_m2": 2.38, "asymmetry": 0.28, "Vzz_axis": "along c", "isotope": "101Ru", "quadrupole_coupling_size_MHz": 26.5, "highest_NQR_line_MHz": 7.83}}}, "structure": {"cell": {"a": 9.157, "c": 3.735}, "sites": [["Y", "2c", "1/3", "2/3", 0], ["Y", "3f", 0.2363, 0, 0], ["Y", "3g", 0.6168, 0, 0.5], ["Ru", "1b", 0, 0, 0.5]], "relaxed_in": "r²SCAN", "starting_structure": "a calculated one from the Open Quantum Materials Database"}, "ground_state": {"method": "r²SCAN", "program": "dft", "energy_above_hull_meV_per_atom": 72, "magnetic_order": "antiferromagnetic"}, "notes_on_the_results": {"notes": ["At Y1, Y2 and Y3, a coarser mesh of k-points may change the gradient by up to a quarter, or by 0.04 × 10²¹ V/m² where it is small.", "The gradients are those of the magnetic state, whose order, uneven filling of the orbitals or slight distortion can give a site a gradient or an asymmetry that the structure's symmetry forbids. Where it makes a site's atoms differ, the largest is given. Vzz runs from −3.23 to +2.88 at Y2 and from +3.21 to +3.96 at Y3. An NQR line leaves out the hyperfine field of that order, which would split it.", "Where the asymmetry is near 1, Vzz's sign and axis say little.", "The remaining notes are on the crystal's structure and ground state.", "DFT often gives a metal weak moments that the real one lacks, so this one's may not be real.", "In its magnetic order, a distortion strains the crystal by up to 0.4% and shifts atoms by up to 0.07 Å, which is averaged out in the structure that is given."]}, "run_times": {"this_property": ["r²SCAN single point with electric field gradients, 3 runs (18 atoms, spin-polarised): from 12 min (160 k-points) to 18 min (360 k-points) on 16 vCPUs (AMD EPYC), summing to 42 min.", "r²SCAN single point (18 atoms, 160 k-points, spin-polarised): 13 min on 16 vCPUs (AMD EPYC).", "Together these used 15 vCPU-hours."]}}